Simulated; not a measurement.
{"material": "amorphous SiO₂/largely crystalline HfO₂ with an oxide layer of 50% Ba and 50% Rb", "family": "dipole layers between amorphous silica and largely crystalline hafnia", "design": {"dopant": "Ba", "codopant": "Rb", "share": 50}, "added_cations_1e14_per_cm2": {"Ba": 3.63, "Rb": 3.63}, "method": "Learned potentials made this structure. NEP89 quenched the two films, and PET-MAD relaxed them, and then, with every mass set to 25 u, melted the middle of the stack at 5000 K, held it at 3200 K for 4.5 ps, cooled it to 1400 K in 9 ps and then to 100 K, and relaxed it. r²SCAN at 500 eV (PAW, Γ point, dipole correction) then relaxed it for up to 12 steps, towards 0.12 eV/Å. Atoms tagged 0 stayed where the potentials put them, and those tagged 2 moved as one body. The undoped stacks' and crystalline oxides' values were calculated beforehand in the DFT code, with the same PAW files. A threshold shift is the vacuum step of a blank, which is the same stack with a layer of HfO₂, less this stack's.", "check_against_measurements": "This method missed its check: for six elements, differences between mean shifts were 0.32 V off, where 0.25 was allowed and predicting no change gives 0.44. That supports a large change's direction, and not its size. The other quantities are unchecked. No measured shift was compared for Ba. No measured shift was compared for Rb.", "limits": "There is no silicon channel, gate metal or fixed charge, and the layer was put at the interface by hand. The potentials have no explicit long-range electrostatics. PET-MAD's energies favour large dipoles more than r²SCAN's do, so it probably exaggerates differences between layers. The slab's free faces can set its gap. The melt's height is fixed by an assumed volume for each oxide, which the added thickness mostly repeats.", "note": "This is one small glass. Its step scatters from glass to glass by 0.6 to 1.2 V, depending on the layer, so only the mean of many is a prediction. A state's shares are as the DFT code divides it among the atoms, and another division would give other shares.", "zero_of_the_shifts": "The blank only adds HfO₂ to HfO₂, which should shift nothing, yet its vacuum step lies 0.26 ± 0.05 V from that of the stack with no layer, for an unknown cause. So the zero of these shifts is unsure by about that much, and those from the blank were mostly more negative than the measured ones.", "threshold_shift_of_all_cells_V": {"mean": -1.64, "standard_error": 0.106, "cells": 126, "mean_from_the_stack_with_no_layer": -1.378}, "r2SCAN": {"vacuum_step_hafnia_less_silica_eV": -0.331, "slab_gap_eV": 3.795, "highest_filled_state_shares": {"O": 0.92, "Si": 0.0, "Hf": 0.04, "Rb": 0.0, "Ba": 0.03}, "lowest_empty_state_shares": {"O": 0.57, "Si": 0.1, "Hf": 0.07, "Rb": 0.2, "Ba": 0.06}, "threshold_shift_V": -1.296, "largest_force_left_eV_per_angstrom": 0.106, "dopants": {"Ba": {"effective_coordination_number": 5.51, "oxygen_bond_angstrom": 2.673, "share_of_its_oxygens_on_Si": 0.33, "share_of_its_oxygens_on_Hf": 0.67}, "Rb": {"effective_coordination_number": 5.01, "oxygen_bond_angstrom": 2.99, "share_of_its_oxygens_on_Si": 0.5, "share_of_its_oxygens_on_Hf": 0.69}}, "Si_O_Si_bridges": 45, "oxygens_on_one_Si": 7, "O_O_bonds": 0}, "structure_from_the_learned_potentials": {"cell_angstrom": [10.5, 10.5, 30.0], "elements": "O O O Si O Si Si Si O O O O O O Si O Si Si O O O O O O Si O Si O O Si Si Si O Si O O O Si Si O O O O O O O O Si O O O Si O Si O O O O O O Si O Si O Si O Si O Si O Si O O O O O O O Hf O O O O O O Hf Hf Hf O Hf O Hf O O Hf O O O O O O O O O O Hf O O Hf O O O O Hf O Hf Hf O O O O Hf O Hf O O Hf O O O Hf Hf O O Hf Hf Hf Hf O Hf Hf O O Hf Rb O Ba O O Rb Ba Rb O O Ba Ba Rb O", "tags": "10100011111111100111100011000101010111110011101110101110000000100111000011211211212212221111122212121121122211221111222221211221111121222221222111111111111111", "positions_angstrom": [[5.758, 7.782, 11.522], [4.009, 0.845, 5.916], [10.116, 1.937, 12.659], [4.506, 9.771, 6.031], [3.148, 3.468, 6.384], [2.521, 4.906, 6.98], [3.135, 4.897, 9.894], [9.349, 2.927, 9.403], [4.386, 0.456, 12.987], [9.779, 5.716, 11.496], [6.388, 2.319, 12.352], [1.972, 0.303, 14.137], [1.631, 5.412, 10.182], [8.063, 7.641, 12.034], [5.679, 2.57, 17.145], [4.399, 2.02, 8.276], [7.486, 9.611, 6.222], [4.589, 2.467, 9.784], [2.271, 9.494, 11.972], [4.859, 1.144, 10.657], [6.882, 10.149, 12.213], [7.993, 0.663, 6.081], [10.472, 0.589, 6.466], [8.596, 8.468, 5.808], [5.684, 0.819, 12.017], [7.21, 4.923, 11.817], [9.773, 7.464, 6.364], [3.448, 8.718, 5.32], [9.188, 4.302, 8.494], [2.701, 0.404, 12.747], [3.411, 1.947, 6.979], [8.388, 6.02, 12.324], [0.634, 7.739, 5.475], [0.757, 2.578, 11.78], [2.069, 1.305, 7.637], [3.327, 7.924, 10.263], [1.655, 6.858, 12.255], [7.138, 8.796, 11.1], [0.876, 5.525, 11.612], [8.297, 2.867, 10.614], [2.666, 6.396, 6.272], [0.243, 10.16, 8.861], [8.637, 8.987, 10.112], [3.306, 3.339, 10.263], [1.186, 4.111, 12.368], [9.349, 5.873, 6.291], [6.178, 9.645, 9.994], [2.015, 8.106, 11.188], [0.606, 8.183, 10.396], [8.902, 1.745, 8.36], [5.862, 3.453, 10.008], [9.834, 4.478, 7.005], [4.325, 5.675, 10.702], [6.942, 3.438, 11.206], [0.281, 2.774, 10.185], [1.863, 9.152, 7.16], [10.144, 7.732, 7.941], [6.03, 9.548, 5.45], [9.42, 3.087, 6.2], [0.948, 4.583, 7.154], [9.185, 1.55, 6.759], [3.348, 5.159, 8.337], [4.797, 7.197, 10.367], [7.209, 9.273, 7.785], [2.166, 7.961, 6.046], [2.116, 1.626, 11.838], [10.036, 8.738, 9.278], [8.505, 5.848, 13.887], [1.078, 0.036, 7.521], [4.611, 9.432, 7.629], [5.838, 8.989, 8.583], [5.655, 7.423, 8.972], [0.769, 2.584, 18.844], [7.934, 3.72, 19.32], [1.647, 4.294, 24.628], [4.272, 6.634, 18.602], [6.401, 9.33, 19.131], [4.086, 0.785, 24.678], [9.351, 2.525, 18.322], [9.178, 4.119, 17.083], [1.682, 2.547, 22.671], [8.039, 1.209, 19.42], [1.646, 0.794, 24.624], [6.899, 7.788, 24.628], [0.357, 0.844, 21.027], [5.524, 4.288, 23.154], [0.276, 4.291, 23.152], [8.192, 6.037, 24.252], [0.6, 4.235, 20.996], [6.584, 2.468, 20.339], [6.348, 9.484, 16.508], [1.48, 5.969, 20.492], [6.726, 6.309, 19.218], [4.089, 4.287, 24.678], [5.524, 0.786, 23.156], [9.337, 0.79, 24.68], [5.349, 2.426, 18.748], [1.684, 9.539, 22.67], [8.882, 8.892, 17.965], [9.34, 4.289, 24.678], [1.143, 9.493, 18.565], [0.335, 7.785, 21.02], [9.655, 2.542, 22.862], [7.093, 6.716, 16.655], [7.025, 1.71, 16.845], [8.19, 9.537, 24.254], [9.66, 9.542, 22.864], [4.407, 2.537, 22.865], [4.599, 9.658, 20.212], [3.18, 5.008, 20.398], [6.934, 6.039, 22.669], [9.658, 6.039, 22.859], [2.896, 8.24, 20.295], [4.971, 5.993, 20.36], [5.392, 7.864, 21.071], [10.369, 9.515, 16.836], [8.189, 2.539, 24.255], [4.409, 9.536, 22.862], [6.935, 9.533, 22.671], [6.898, 4.291, 24.625], [1.648, 7.788, 24.622], [7.56, 10.441, 17.813], [1.685, 6.036, 22.666], [2.632, 7.918, 17.924], [9.474, 9.182, 15.104], [4.409, 6.037, 22.862], [0.273, 0.792, 23.155], [2.873, 0.598, 20.407], [4.04, 9.43, 18.308], [5.702, 4.208, 21.023], [1.396, 9.536, 20.497], [1.642, 2.267, 20.574], [9.34, 7.787, 24.675], [5.589, 0.779, 21.025], [0.276, 7.788, 23.15], [5.527, 7.786, 23.155], [2.94, 6.036, 24.25], [2.939, 2.538, 24.253], [4.089, 7.786, 24.679], [7.518, 5.097, 17.762], [2.94, 9.535, 24.252], [6.932, 2.537, 22.672], [6.896, 0.788, 24.625], [5.703, 7.827, 17.636], [0.216, 6.073, 15.508], [4.436, 2.29, 16.187], [3.84, 10.349, 15.828], [1.429, 6.382, 18.549], [1.484, 8.389, 16.335], [2.937, 4.175, 17.638], [8.144, 8.118, 20.598], [4.774, 4.481, 14.197], [6.064, 4.152, 16.867], [4.151, 7.693, 16.37], [7.24, 8.11, 14.563], [10.096, 9.972, 12.858], [8.448, 2.884, 14.613], [9.526, 0.881, 17.131]]}, "structure_after_r2SCAN": {"cell_angstrom": [10.5, 10.5, 30.0], "elements": "O O O Si O Si Si Si O O O O O O Si O Si Si O O O O O O Si O Si O O Si Si Si O Si O O O Si Si O O O O O O O O Si O O O Si O Si O O O O O O Si O Si O Si O Si O Si O Si O O O O O O O Hf O O O O O O Hf Hf Hf O Hf O Hf O O Hf O O O O O O O O O O Hf O O Hf O O O O Hf O Hf Hf O O O O Hf O Hf O O Hf O O O Hf Hf O O Hf Hf Hf Hf O Hf Hf O O Hf Rb O Ba O O Rb Ba Rb O O Ba Ba Rb O", "tags": "10100011111111100111100011000101010111110011101110101110000000100111000011211211212212221111122212121121122211221111222221211221111121222221222111111111111111", "positions_angstrom": [[5.794, 7.764, 11.514], [4.009, 0.845, 5.916], [10.109, 1.904, 12.689], [4.506, 9.771, 6.031], [3.148, 3.468, 6.384], [2.521, 4.906, 6.98], [3.119, 4.904, 9.9], [9.334, 2.93, 9.412], [4.376, 0.517, 12.992], [9.783, 5.8, 11.649], [6.398, 2.372, 12.377], [1.954, 0.378, 14.139], [1.606, 5.401, 10.2], [8.062, 7.74, 12.169], [5.447, 2.764, 17.462], [4.399, 2.02, 8.276], [7.486, 9.611, 6.222], [4.614, 2.5, 9.781], [2.284, 9.491, 12.03], [4.899, 1.181, 10.655], [6.857, 10.185, 12.219], [7.993, 0.663, 6.081], [10.472, 0.589, 6.466], [8.596, 8.468, 5.808], [5.688, 0.878, 12.04], [7.242, 4.982, 11.862], [9.773, 7.464, 6.364], [3.448, 8.718, 5.32], [9.188, 4.302, 8.494], [2.701, 0.434, 12.754], [3.411, 1.947, 6.979], [8.365, 6.108, 12.446], [0.634, 7.739, 5.475], [0.73, 2.558, 11.789], [2.069, 1.305, 7.637], [3.352, 7.961, 10.287], [1.698, 6.858, 12.258], [7.146, 8.819, 11.138], [0.877, 5.535, 11.652], [8.287, 2.914, 10.621], [2.666, 6.396, 6.272], [0.243, 10.16, 8.861], [8.64, 8.933, 10.128], [3.308, 3.344, 10.248], [1.148, 4.092, 12.362], [9.349, 5.873, 6.291], [6.192, 9.64, 9.994], [2.034, 8.122, 11.211], [0.643, 8.194, 10.39], [8.902, 1.745, 8.36], [5.869, 3.505, 10.036], [9.834, 4.478, 7.005], [4.306, 5.69, 10.698], [6.949, 3.5, 11.245], [0.26, 2.75, 10.19], [1.863, 9.152, 7.16], [10.144, 7.732, 7.941], [6.03, 9.548, 5.45], [9.42, 3.087, 6.2], [0.948, 4.583, 7.154], [9.185, 1.55, 6.759], [3.348, 5.159, 8.337], [4.807, 7.201, 10.371], [7.209, 9.273, 7.785], [2.166, 7.961, 6.046], [2.098, 1.617, 11.812], [10.042, 8.733, 9.296], [8.404, 5.94, 14.018], [1.078, 0.036, 7.521], [4.611, 9.432, 7.629], [5.838, 8.989, 8.583], [5.655, 7.423, 8.972], [0.502, 2.839, 19.147], [7.683, 3.96, 19.608], [1.372, 4.542, 24.939], [4.036, 6.929, 18.917], [6.131, 9.584, 19.383], [3.811, 1.033, 24.989], [9.094, 2.759, 18.61], [8.918, 4.345, 17.351], [1.407, 2.796, 22.982], [7.804, 1.442, 19.698], [1.371, 1.042, 24.935], [6.624, 8.037, 24.94], [0.082, 1.086, 21.332], [5.249, 4.536, 23.466], [0.0, 4.539, 23.463], [7.917, 6.285, 24.563], [0.342, 4.486, 21.294], [6.345, 2.698, 20.661], [6.141, 9.684, 16.733], [1.215, 6.218, 20.801], [6.494, 6.578, 19.472], [3.814, 4.535, 24.99], [5.248, 1.034, 23.467], [9.061, 1.038, 24.991], [5.134, 2.563, 19.057], [1.409, 9.787, 22.981], [8.609, 9.121, 18.222], [9.064, 4.537, 24.989], [0.828, 9.691, 18.889], [0.076, 8.029, 21.321], [9.38, 2.79, 23.173], [6.833, 6.888, 16.859], [6.827, 1.963, 17.121], [7.915, 9.785, 24.565], [9.385, 9.79, 23.176], [4.132, 2.785, 23.176], [4.33, 9.929, 20.478], [2.942, 5.323, 20.707], [6.659, 6.288, 22.98], [9.383, 6.288, 23.17], [2.655, 8.533, 20.585], [4.745, 6.257, 20.662], [5.142, 8.127, 21.368], [10.128, 9.765, 17.145], [7.914, 2.787, 24.566], [4.133, 9.784, 23.173], [6.66, 9.782, 22.982], [6.623, 4.539, 24.936], [1.373, 8.036, 24.933], [7.295, 10.671, 18.093], [1.41, 6.284, 22.977], [2.388, 8.197, 18.234], [9.295, 9.401, 15.354], [4.134, 6.285, 23.173], [-0.002, 1.041, 23.466], [2.603, 0.853, 20.699], [3.764, 9.728, 18.562], [5.455, 4.447, 21.303], [1.131, 9.782, 20.819], [1.361, 2.502, 20.888], [9.065, 8.035, 24.986], [5.336, 1.023, 21.336], [0.0, 8.036, 23.461], [5.252, 8.034, 23.466], [2.664, 6.284, 24.562], [2.663, 2.786, 24.564], [3.813, 8.034, 24.99], [7.271, 5.319, 18.061], [2.665, 9.784, 24.564], [6.657, 2.785, 22.983], [6.62, 1.036, 24.936], [5.476, 8.041, 17.875], [-0.085, 6.351, 15.935], [4.227, 2.472, 16.48], [3.64, 10.517, 16.013], [1.167, 6.649, 18.852], [1.294, 8.722, 16.608], [2.737, 4.434, 17.946], [7.87, 8.387, 20.91], [4.994, 4.581, 14.537], [5.774, 4.372, 17.261], [3.906, 7.909, 16.658], [7.12, 8.282, 14.769], [10.153, 9.937, 13.08], [8.612, 2.871, 14.852], [9.315, 1.124, 17.385]]}, "run_times": ["melt and quench of 2 cells with the learned potential PET-MAD, 64 runs (158 atoms): 2,030 to 7,822 s each on 4 vCPUs (AMD EPYC, Intel Xeon).", "r²SCAN relaxation, 126 runs (158 atoms): 132 to 1,208 s each on 16 vCPUs (AMD EPYC, Intel Xeon).", "HSE06 single point, 4 runs (158 atoms): 403 to 913 s each on 16 vCPUs (AMD EPYC, Intel Xeon)."]}